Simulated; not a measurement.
{"formula": "PbMgS2", "space_group": "R-3m", "property": "band gap", "method": {"name": "HSE06, without phonons or spin–orbit coupling, but for the values that name the coupling", "program": "dft", "known_error": "In our tests on 56 compounds of Tl, Pb or Bi, HSE06 without spin–orbit coupling missed the measured gap by 0.5 eV on average, and was usually too wide."}, "notes": ["The change that spin–orbit coupling makes to the gap is from HSE06 made self-consistent with it.", "In our tests on 16 gaps under 4 eV, HSE06 with the coupling was 0.2 eV narrower than measured on average, and it can be 1 eV narrower in an ionic crystal.", "Coordinates of k are in the reciprocal axes of the conventional cell."], "values": {"band_gap_eV": 1.37, "gap_type": "indirect", "valence_top_at": "zone-boundary point k = (0, 0, 1.5)", "conduction_bottom_at": "zone-boundary point k = (0, 0.5, 1)", "least_direct_gap_eV": 2.04, "least_direct_gap_at": "zone-boundary point k = (0, 0, 1.5)", "band_gap_with_spin_orbit_eV": 1.15, "least_direct_gap_with_spin_orbit_eV": 1.7}, "structure": {"cell": {"a": 3.925, "c": 19.831}, "sites": [["Pb", "3a", 0, 0, 0], ["Mg", "3b", 0, 0, 0.5], ["S", "6c", 0, 0, 0.2374]], "relaxed_in": "r²SCAN", "starting_structure": "a calculated one from the Alexandria database"}, "ground_state": {"method": "r²SCAN", "program": "dft", "energy_above_hull_meV_per_atom": 67, "band_gap_eV": 1.14, "band_gap_with_spin_orbit_eV": 0.92, "magnetic_order": "none"}, "run_times": {"this_property": ["HSE06 single point with band energies, 2 runs (4 atoms): 6 s (49 k-points, bands at 2 k-points) and 7 s (196 k-points, bands at 1 k-point) on 16 vCPUs.", "HSE06+SOC single point with band energies (4 atoms, 49 k-points, bands at 2 k-points): 38 s on 16 vCPUs (Intel Xeon).", "Together these used 14 vCPU-minutes."]}}